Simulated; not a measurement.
{"formula": "Zr4Mo2Sn3C3", "space_group": "C2/c", "property": "orbital make-up of the electronic states", "method": {"name": "r²SCAN, with Löwdin's projections of the states", "program": "our DFT code", "known_error": "In our tests on 61 crystals, our DFT code and VASP agreed within 0.05 eV on a centre and 1 point on a share nine times in ten, but another choice of orbitals often changes a share by 10 to 60% of itself, and typically moves a centre by 0.1 eV, or by 0.3 for an early metal's d and 0.7 for a metal's p."}, "notes": ["Our DFT code projects the states on free atoms' orbitals, made orthogonal by Löwdin's method, and our own script averages over energy, so counts and shares are approximate.", "A shell's centre is the mean energy of the middle 80% of its filled states, over all its element's atoms, and its marks are the means around their 10% and 90% points. Its count includes its share of the bonds, so a formally empty shell has one too.", "Energies are from the Fermi level, and states are counted down to −17 eV. A shell may have gaps between its marks, so its centre is a mean and needn't be a level. Weight in a distant band can pull a mark far out, and the centre too.", "Densities of states are of both spins, and are converged to about 5%, except beside narrow peaks and in dips. Those at the Fermi level are averaged over about 0.1 eV, so beside a steep edge they take in its tail.", "The rest of the states lies in shells that aren't named, such as most elements' outer s, or in no orbital, as between the atoms. Most metals' empty p shells aren't projected on, so their neighbours' counts and shares take in part of that weight.", "These states are calculated without spin–orbit coupling, which would split Sn 5p.", "The remaining notes are on the crystal's structure and ground state.", "r²SCAN puts grey tin, the reference for Sn, about 0.1 eV per atom too far below white tin, the metal (against the real difference in Mehl et al., arXiv:2010.07168). So a metal's formation energy can be about 0.1 eV too high for each Sn atom, as our fit to measured intermetallics also finds, with a wide scatter. That changes its energy above the hull only where elemental Sn is a competing phase."], "structure": {"cell": {"a": 9.939, "b": 5.751, "c": 14.454, "beta": 103.4}, "sites": [["Zr", "8f", 0.113, 0.0814, 0.089], ["Zr", "8f", 0.219, 0.0848, 0.4112], ["Mo", "8f", 0.061, 0.4132, 0.924], ["Sn", "4e", 0, 0.8885, 0.25], ["Sn", "8f", 0.1537, 0.4312, 0.2496], ["C", "4c", 0.25, 0.25, 0], ["C", "8f", 0.0814, 0.2559, 0.5]], "relaxed_in": "r²SCAN", "starting_structure": "a calculated one from the Open Quantum Materials Database"}, "values": {"filled_shells": {"Zr 4d": {"electrons_per_atom": 3.0, "centre_eV": -3.06, "lower_mark_eV": null, "upper_mark_eV": -0.5}, "Mo 4d": {"electrons_per_atom": 5.1, "centre_eV": -3.06, "lower_mark_eV": -6.8, "upper_mark_eV": -0.6}, "Sn 5s": {"electrons_per_atom": 1.4, "centre_eV": -7.9, "lower_mark_eV": -10.3, "upper_mark_eV": -3.8}, "Sn 5p": {"electrons_per_atom": 2.7, "centre_eV": -3.4, "lower_mark_eV": null, "upper_mark_eV": -1.3}, "C 2p": {"electrons_per_atom": 3.2, "centre_eV": -4.2, "lower_mark_eV": -5.4, "upper_mark_eV": -2.7}}, "states_at_the_fermi_level_per_eV_per_atom": 0.52, "mean_states_per_eV_per_atom_in_ranges_from_the_fermi_level": {"−1.5 to 0 eV": 0.38, "−0.3 to 0 eV": 0.52, "0 to 0.3 eV": 0.56, "0 to 1.5 eV": 0.54}, "shares_at_the_fermi_level_percent": {"Zr 4d": 47, "Mo 4d": 31, "Sn 5p": 12, "C 2p": 4, "Sn 5s": 2, "the rest": 3}, "states_at_the_fermi_level_per_eV_per_atom_of_its_element": {"Zr 4d": 0.72, "Mo 4d": 0.97, "Sn 5s": 0.042, "Sn 5p": 0.25, "C 2p": 0.091}}, "ground_state": {"method": "r²SCAN", "program": "our DFT code", "energy_above_hull_meV_per_atom": 76, "magnetic_order": "none"}, "notes_on_the_results": {"notes": ["Part of Zr 4d lies far down, among the s bands, which pull its lower mark down to −8.0 eV, so that isn't given as a value.", "Part of Sn 5p lies far down, among the s bands, which pull its lower mark down to −7.5 eV, so that isn't given as a value.", "Within 1.5 eV of the Fermi level the density of states, per eV and atom and averaged over about 0.1 eV, is highest (0.68) at the upper end of that range. Within 1.5 eV of the Fermi level it is lowest (0.27) at −1.15 eV."]}, "run_times": {"this_property": ["Our DFT code, r²SCAN single point with density of states (24 atoms, 8×8×8 k-mesh, 14×14×14 k-mesh for the density of states): 7.2 min on 16 vCPUs (Intel Xeon)."]}}